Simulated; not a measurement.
{"formula": "Na2CeYS4", "space_group": "P2/m", "property": "effective masses", "method": {"name": "r²SCAN without spin–orbit coupling or phonons, as the bare bands' conductivity masses, averaged over each edge's carriers at 300 K", "program": "The DFT code and BoltzTraP2 26.3.1", "known_error": "We have no test on magnets or on bands as narrow as its holes', whose masses depend strongly on the functional, and whose real carriers often hop as small polarons."}, "notes": ["A carrier's mass is the harmonic mean over directions.", "The distance to the next band is the least at one k-point, among the states within 0.1 eV of the edge.", "A density-of-states mass is that of one band with both spins which would hold as many carriers.", "The moments are held in their order, which a real crystal may have lost at 300 K. Another order, even of nearly the same energy, can halve or double a heavy mass.", "Values are capped at 50 mₑ. A heavier mass is only rough, and the interpolation's noise can make it far too light.", "Coordinates of k are in the reciprocal axes of the conventional cell.", "The remaining notes are on the crystal's structure and ground state.", "r²SCAN leaves the 4f electron of trivalent Ce at the Fermi level, which can make an insulator a metal. A partly filled 4f shell has several states in r²SCAN, and a calculation can end in one that is up to 0.1 eV per atom above the lowest.", "Beside the open 4f shell of trivalent Ce, Eu or Yb, the gap in r²SCAN usually opens at the 4f levels, and was 4 to 8 times too narrow in our tests on five oxides.", "r²SCAN can choose the wrong magnetic order, or give one to a crystal that really has none."], "caution": "Some of these results are doubtful; see the notes after them.", "values": {"electron_mass_mₑ": 0.88, "electron_masses_by_direction_mₑ": {"at 7° from the normal to the bc plane": 0.81, "along b": 0.89, "at 7° from c": 0.94}, "electron_density_of_states_mass_mₑ": 0.68, "effective_density_of_conduction_states_at_300_K_per_cm3": 1.4e+19, "conduction_bottom_at": "zone-boundary point k = (0.5, 0.5, −0.5)", "distance_to_the_next_conduction_band_of_its_spin_eV": 0.03, "distance_to_the_conduction_bottom_of_the_other_spin_eV": 0.09, "hole_mass_mₑ": 41, "hole_masses_by_direction_mₑ": {"along b": 14, "at 2° from c": "over 50", "at 2° from the normal to the bc plane": "over 50"}, "hole_density_of_states_mass_mₑ": 14, "effective_density_of_valence_states_at_300_K_per_cm3": 1.3e+21, "valence_top_at": "zone-boundary point k = (0.5, 0.5, 0)", "distance_to_the_next_valence_band_of_its_spin_eV": 2.02, "distance_to_the_valence_top_of_the_other_spin_eV": 2.07}, "structure": {"cell": {"a": 7.06, "b": 4.071, "c": 7.024, "beta": 109.54}, "sites": [["Na", "1a", 0, 0, 0], ["Na", "1e", 0.5, 0.5, 0], ["Ce", "1f", 0, 0.5, 0.5], ["Y", "1g", 0.5, 0, 0.5], ["S", "2m", 0.2538, 0, 0.7335], ["S", "2n", 0.265, 0.5, 0.2703]], "relaxed_in": "r²SCAN", "starting_structure": "a calculated one from the Alexandria database"}, "ground_state": {"method": "r²SCAN", "program": "dft", "energy_above_hull_meV_per_atom": 7, "magnetic_order": "ferromagnetic", "kind_of_order_is_decided_in_this_method": false}, "notes_on_the_results": {"notes": ["The valence band comes within 0.02 eV of its top at the zone-boundary point k = (0.5, 0.5, −0.5) too.", "Holes, whose edge lies at the zone-boundary point k = (0.5, 0.5, 0): 14.5 mₑ along b, 250 at 2° from c and 1900 at 2° from the normal to the bc plane, with a harmonic mean of 40.8. Their band comes within 0.02 eV of that edge at the zone-boundary point k = (0.5, 0.5, −0.5), where the gap counts as direct. Their density-of-states mass, that of one band with both spins which would hold as many carriers as all their valleys do, is 13.9 mₑ. At the edge's own wavevector, the next band of its spin lies 2.37 eV lower. Among the states within 0.1 eV of the edge, that vertical distance falls to about 2.02 eV. The other spin's edge lies about 2.07 eV lower.", "The gap of these bands, 0.70 eV, is well under HSE06's, 2.79, so their edges may be other states than the real ones, or have other shapes.", "The conduction band may be cerium's 4f, which r²SCAN misplaces.", "The remaining notes are on the crystal's structure and ground state.", "The magnetic order is undecided, since the lowest states are too close to rank with confidence.", "The gap depends on the order: in r²SCAN and on the same k-points, another state, with opposed spins and no net moment, has a gap that is 0.09 eV wider."]}, "run_times": {"this_property": ["r²SCAN single point with band energies, 5 runs (8 atoms, 240 k-points, spin-polarised): from 31 s (bands at 320 k-points) to 77 s (bands at 295 k-points) on 16 vCPUs, summing to 4.3 min.", "BoltzTraP2, band interpolation and Boltzmann transport (8 atoms, 8 bands, 591 irreducible k-points): 8 s on 4 vCPUs (AMD EPYC).", "Together these used 69 vCPU-minutes."]}}